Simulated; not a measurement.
{"compound": "Zn2(C9H20N3)2(hmds)2", "formula": "C30H76N8Si4Zn2", "g_per_mol": 792.1, "ligands_with_charges_guessed_from_their_bond_lengths": {"C9H20N3": "CCN(CC)C(=[N-])N(CC)CC, bound by 1 N to 2 metal atoms", "hmds": "C[Si](C)(C)[N-][Si](C)(C)C, bound by 1 N"}, "crystal": "The start is a measured structure (at 100 K, Scott D. Bunge et al., 2009, doi:10.1021/ic9007153; COD 4302932). As it's used here, it's in P-1 and is made of molecules, with 2 C30H76N8Si4Zn2 in a primitive cell.", "method": "Plane-wave PAW DFT in VASP 6.6.1, at 520 eV, without spin–orbit coupling. rev-vdW-DF2 relaxed the crystal, with its cell and in its starting symmetry unless a mode at Γ proved clearly unstable, and the free molecule. r²SCAN-D4, r²SCAN+rVV10 and, in all but the dearest crystals, PBE0-D4 are single points on those structures. The compound is taken to stay this crystal and to evaporate whole: melting, other crystal forms, the loss of a ligand and decomposition weren't calculated, so a value doesn't show that it can be sublimed. Each molecule is in a cube that keeps it over 9 Å from its images, with a dipole correction. The crystal's k-mesh is 2×2×1 for its energies, in a primitive cell of 8.9×12.5×21.3 Å, and repeats over at least 10.5 Å for its relaxation. PBE0's exact exchange is cut off at 7 Å in both phases. No other size of molecule was tried in the vapour. Its vibrations weren't calculated, so it has no vapour pressure, and the crystal's stability is untested.", "known_errors": ["In a check against measurements, rev-vdW-DF2 met our marks for enthalpies and temperatures, but missed our mark for changes between like compounds. They're mostly halides, carbonyls, cyclopentadienyls and β-diketonates, with no amide or alkoxide. Some vibrations, single points and gases' shapes were redone after its first scores.", "On 69 measured crystals the enthalpy's mean error was 13% in rev-vdW-DF2, 13% in r²SCAN-D4, 19% in r²SCAN+rVV10 and 11% in PBE0-D4, with biases of +8%, +3%, +17% and +3%. Part of that is the measurements', as two of one compound differ by 13% on average, in the 39 that have several. In rev-vdW-DF2 the change between 92 like pairs was off by 14 kJ/mol (81% of its mean size), with the right sign in 40 of the 53 changes of 10 kJ/mol or more.", "On 29, the kelvins at which a measured pressure is reached were off by 8%, 12%, 8% and 12%, in that order of methods, and the pressures by a mean 1.0, 1.6, 1.0 and 1.7 powers of ten. For the 16 metal-organics, hypothetical packings included, log10 of the calculated pressure over the measured one averaged +1.2, +1.9, +0.1 and +2.4, and 9 M(acac)3's entropies of sublimation were 12 to 20% too high, which r²SCAN+rVV10's high enthalpies offset.", "Hypothetical packings were off by 24% in 25 enthalpies and 15% in 6 temperatures, in rev-vdW-DF2. The worst temperature, ZrBr4's, was off by -44%.", "A second DFT program, our DFT code, repeated 44 early crystals' static energies on the same structures. It differed by a mean 1.5% in r²SCAN+rVV10, but was always lower in rev-vdW-DF2: by 4 to 7% for compounds with carbon, and by up to 18% for halides.", "In small crystals, 680 eV (six tested) or finer grids (five) moved the static energies by 0.6% at most. Another 3 Å on the least vacuum and the mesh's least repeat (eleven) moved them by up to 0.3%, or 2% in SbI3. A larger cell for the vibrations moved six crystals' entropies by up to 1.6%, and their lowest optical modes by up to 7%, but in 39 whose first cell had forces of over 0.04 eV/Å it moved the entropy by up to 6%, and in 17 of those a low mode by 10 to 58%. ", "For a random 30 early molecules of over 35 atoms, a longer search of the gas's shapes, from another seed, gained at most 0.6 kJ/mol (0.3% of the static energy). "], "spin": {"net_unpaired_electrons": "0", "about": "No other spin of the crystal's own molecule was calculated. The monomer's spin was chosen separately."}, "sublimation": [{"change": "Zn2(C9H20N3)2(hmds)2, crystal → Zn2(C9H20N3)2(hmds)2, gas", "static_energy_kJ_per_mol": {"rev-vdW-DF2": 180.7, "r²SCAN-D4": 153.1, "r²SCAN+rVV10": 180.4, "PBE0-D4": 148.3, "range": "32.4 kJ/mol, 20% of their mean size"}, "enthalpy_at_298_K_kJ_per_mol_guessed_as_2RT_less": {"rev-vdW-DF2": 175.7, "r²SCAN-D4": 148.2, "r²SCAN+rVV10": 175.4, "PBE0-D4": 143.3, "range": "32.4 kJ/mol, 20% of their mean size"}}, {"change": "1/2 Zn2(C9H20N3)2(hmds)2, crystal → ZnC15H38N4Si2 (the monomer), gas", "static_energy_kJ_per_mol": {"rev-vdW-DF2": 184.0, "r²SCAN-D4": 180.0, "r²SCAN+rVV10": 196.0, "PBE0-D4": 179.5, "range": "16.5 kJ/mol, 9% of their mean size"}, "enthalpy_at_298_K_kJ_per_mol_guessed_as_2RT_less": {"rev-vdW-DF2": 179.1, "r²SCAN-D4": 175.0, "r²SCAN+rVV10": 191.1, "PBE0-D4": 174.6, "range": "16.5 kJ/mol, 9% of their mean size"}}], "parts_of_the_first_static_energy_kJ_per_mol": {"parting_the_rigid_molecules_in_rev-vdW-DF2": 192.5, "their_relaxing_in_the_gas_in_rev-vdW-DF2": -11.9, "the_D4_term_of_r²SCAN-D4": 120.0, "the_D4_term_of_PBE0-D4": 180.5}, "in_rev-vdW-DF2": {"mean_bonds_Å": {"measured": {"Zn–N": 1.945}, "relaxed_crystal": {"Zn–N": 1.951}, "gas": {"Zn–N": 1.948}}, "crystal": {"density_g_per_cm3": 1.195, "short_contacts_between_molecules_Å": {"C···H": 2.7, "H···H": 2.14, "C···C": 3.6}, "space_group": "P-1", "hall_symbol": "-P 1", "cell_Å_and_degrees": [8.894, 12.486, 21.31, 90.007, 95.885, 110.669], "fractional_sites": "Zn 0.5517 0.1515 0.2842; Zn 0.6143 0.3503 0.2131; Si 0.7562 0.0292 0.3521; Si 0.3776 0.9203 0.3399; Si 0.8366 0.4894 0.1160; Si 0.6166 0.5896 0.1811; N 0.6337 0.3168 0.3041; N 0.4968 0.1849 0.1960; N 0.5907 0.3420 0.4106; N 0.7945 0.4839 0.3655; N 0.3808 0.0108 0.1351; N 0.3125 0.1683 0.1038; N 0.5615 0.0212 0.3286; N 0.6923 0.4841 0.1652; C 0.6711 0.3773 0.3568; C 0.4031 0.1247 0.1480; C 0.6242 0.3980 0.5261; C 0.3038 0.2957 0.3680; C 0.9075 0.6374 0.4521; C 0.0246 0.4426 0.3272; C 0.6489 0.9985 0.1247; C 0.2453 0.8619 0.0478; C 0.1590 0.2342 0.1765; C 0.1940 0.1316 0.9905; C 0.6833 0.3476 0.4725; C 0.4291 0.2537 0.4032; C 0.7735 0.5796 0.3991; C 0.9191 0.5163 0.3219; C 0.5016 0.9633 0.1615; C 0.2281 0.9271 0.1057; C 0.2687 0.2647 0.1238; C 0.3464 0.1712 0.0375; C 0.8792 0.0764 0.2834; C 0.8577 0.1372 0.4193; C 0.7684 0.8878 0.3790; C 0.3383 0.9146 0.4255; C 0.2121 0.9584 0.2936; C 0.3557 0.7717 0.3118; C 0.8290 0.3394 0.0978; C 0.0494 0.5743 0.1522; C 0.8054 0.5570 0.0387; C 0.7801 0.7316 0.2075; C 0.4788 0.5410 0.2454; C 0.4913 0.6189 0.1106; H 0.6347 0.4873 0.5182; H 0.6957 0.3958 0.5712; H 0.4967 0.3483 0.5318; H 0.3321 0.3183 0.3196; H 0.1824 0.2295 0.3655; H 0.3009 0.3725 0.3925; H 0.9102 0.5796 0.4908; H 0.8899 0.7132 0.4718; H 0.0273 0.6672 0.4346; H 0.0761 0.4428 0.3765; H 0.1255 0.4758 0.2980; H 0.9544 0.3532 0.3116; H 0.7100 0.0922 0.1275; H 0.6122 0.9708 0.0747; H 0.7366 0.9594 0.1438; H 0.2885 0.9192 0.0091; H 0.1275 0.7969 0.0305; H 0.3296 0.8160 0.0590; H 0.0465 0.1622 0.1611; H 0.1264 0.3079 0.1896; H 0.2182 0.2092 0.2189; H 0.1321 0.0381 0.9903; H 0.2240 0.1549 0.9423; H 0.1083 0.1721 0.0022; H 0.8105 0.3978 0.4678; H 0.6780 0.2600 0.4841; H 0.4306 0.1744 0.3804; H 0.3960 0.2306 0.4511; H 0.6551 0.5468 0.4174; H 0.7678 0.6444 0.3643; H 0.9951 0.6061 0.3346; H 0.8652 0.5151 0.2727; H 0.4424 0.8693 0.1592; H 0.5377 0.9884 0.2119; H 0.1755 0.8643 0.1416; H 0.1444 0.9730 0.0938; H 0.3780 0.3417 0.1368; H 0.2042 0.2877 0.0820; H 0.4227 0.2602 0.0278; H 0.4198 0.1177 0.0319; H 0.8433 0.0087 0.2458; H 0.0094 0.0985 0.2973; H 0.8628 0.1530 0.2623; H 0.8684 0.2247 0.4059; H 0.9807 0.1379 0.4344; H 0.7887 0.1164 0.4605; H 0.6981 0.8563 0.4193; H 0.8955 0.8985 0.3945; H 0.7234 0.8210 0.3409; H 0.4342 0.8968 0.4559; H 0.2216 0.8478 0.4326; H 0.3353 0.9972 0.4425; H 0.0913 0.8973 0.3011; H 0.2214 0.9586 0.2423; H 0.2153 0.0442 0.3081; H 0.3826 0.7725 0.2624; H 0.2311 0.7112 0.3134; H 0.4377 0.7374 0.3403; H 0.8440 0.2944 0.1413; H 0.9269 0.3411 0.0694; H 0.7130 0.2873 0.0711; H 0.0600 0.6607 0.1687; H 0.1373 0.5844 0.1176; H 0.0867 0.5318 0.1931; H 0.6822 0.5143 0.0149; H 0.8918 0.5510 0.0064; H 0.8246 0.6485 0.0460; H 0.8596 0.7231 0.2489; H 0.8578 0.7680 0.1698; H 0.7266 0.7950 0.2203; H 0.3807 0.4584 0.2318; H 0.4207 0.6034 0.2540; H 0.5434 0.5301 0.2905; H 0.5617 0.6471 0.0702; H 0.4446 0.6865 0.1228; H 0.3864 0.5415 0.0949"}, "gas": {"Zn2(C9H20N3)2(hmds)2": {"search": "The learned potential OrbMol-v2 relaxed 56 shaken starts, with any groups turned, and no other isomer tried. DFT relaxed the shape that it has in the crystal's start, and the potential's lowest. The second ended lower, by 1.7 kJ/mol.", "ligand_atoms_at_bonding_distance": "Zn has 3 N (×2)", "dipole_D": 1.72, "structure_Å": "Zn 0.977 -0.982 0.288; Zn -1.034 0.888 -0.378; Si 2.564 -3.306 -0.863; Si 3.071 -2.391 2.066; Si -3.927 1.072 -1.295; Si -2.288 3.674 -0.827; N 0.799 0.510 -0.990; N -0.777 -0.474 1.024; N 2.925 1.354 -1.601; N 1.113 1.641 -3.056; N -1.448 -2.190 2.526; N -2.083 0.027 2.935; N 2.256 -2.367 0.550; N -2.499 1.969 -0.935; C 1.571 1.132 -1.833; C -1.402 -0.855 2.101; C 4.805 2.586 -2.732; C 2.994 2.249 0.725; C 1.885 3.223 -4.859; C 0.034 -0.382 -4.022; C -2.281 -3.302 0.462; C -2.055 -3.501 4.590; C -0.466 1.894 3.278; C -3.281 -0.089 5.145; C 3.925 1.339 -2.676; C 3.459 1.170 -0.248; C 1.385 3.036 -3.427; C -0.121 1.080 -3.620; C -1.197 -3.241 1.533; C -1.084 -2.541 3.905; C -1.849 1.468 2.796; C -3.317 -0.343 3.638; C 3.528 -4.886 -0.495; C 0.929 -3.819 -1.663; C 3.525 -2.317 -2.154; C 4.931 -2.098 1.891; C 2.396 -0.999 3.156; C 2.835 -4.018 2.999; C -5.228 2.100 -2.197; C -4.715 0.368 0.271; C -3.500 -0.396 -2.409; C -2.512 4.547 -2.488; C -0.538 4.045 -0.213; C -3.482 4.473 0.404; H 4.223 3.495 -2.944; H 5.563 2.473 -3.523; H 5.341 2.743 -1.782; H 1.900 2.238 0.833; H 3.441 2.088 1.719; H 3.293 3.248 0.370; H 2.854 2.728 -5.023; H 2.007 4.296 -5.075; H 1.171 2.817 -5.591; H 0.838 -0.499 -4.765; H -0.903 -0.760 -4.458; H 0.277 -1.006 -3.150; H -2.331 -2.360 -0.102; H -3.268 -3.484 0.917; H -2.071 -4.113 -0.250; H -3.057 -3.061 4.702; H -1.681 -3.761 5.592; H -2.160 -4.439 4.024; H -0.321 1.622 4.335; H -0.346 2.985 3.182; H 0.324 1.407 2.688; H -2.515 -0.695 5.649; H -4.259 -0.336 5.588; H -3.076 0.969 5.369; H 3.391 1.190 -3.624; H 4.569 0.450 -2.532; H 3.212 0.161 0.127; H 4.556 1.202 -0.334; H 2.113 3.439 -2.708; H 0.455 3.623 -3.293; H -0.353 1.679 -4.515; H -0.972 1.218 -2.928; H -1.181 -4.193 2.085; H -0.194 -3.130 1.081; H -0.074 -2.999 3.896; H -0.995 -1.608 4.477; H -2.024 1.785 1.753; H -2.619 1.972 3.401; H -4.150 0.237 3.196; H -3.519 -1.400 3.421; H 4.509 -4.685 -0.036; H 3.710 -5.439 -1.432; H 2.968 -5.552 0.180; H 0.387 -4.538 -1.027; H 1.095 -4.295 -2.644; H 0.259 -2.956 -1.829; H 2.954 -1.425 -2.460; H 3.728 -2.913 -3.060; H 4.493 -1.976 -1.748; H 5.408 -2.866 1.261; H 5.434 -2.115 2.872; H 5.132 -1.118 1.426; H 2.877 -1.017 4.149; H 1.309 -1.081 3.314; H 2.594 -0.006 2.718; H 3.246 -3.954 4.021; H 3.340 -4.853 2.489; H 1.766 -4.277 3.080; H -5.551 2.978 -1.614; H -6.123 1.484 -2.388; H -4.856 2.458 -3.169; H -4.012 -0.309 0.785; H -5.630 -0.205 0.048; H -4.981 1.175 0.974; H -3.189 -0.054 -3.409; H -4.366 -1.067 -2.536; H -2.675 -1.004 -1.996; H -1.885 4.083 -3.268; H -3.557 4.497 -2.832; H -2.234 5.612 -2.419; H -0.370 3.651 0.804; H -0.365 5.134 -0.170; H 0.236 3.613 -0.867; H -4.534 4.299 0.123; H -3.330 5.564 0.460; H -3.337 4.060 1.416"}, "ZnC15H38N4Si2 (the monomer)": {"search": "The learned potential OrbMol-v2 relaxed 72 shaken starts, with its groups turned and its ligands swung about the metal. DFT relaxed the shape that it has in the crystal's start, and the potential's lowest. The second ended lower, by 1.9 kJ/mol.", "net_unpaired_electrons": 0, "ligand_atoms_at_bonding_distance": "Zn has 2 N", "dipole_D": 2.72, "structure_Å": "Zn 0.507 -0.032 -0.017; Si 1.556 2.738 0.626; Si 2.577 0.231 2.173; N -0.418 -1.274 -0.932; N -2.109 -2.350 -2.121; N -2.742 -0.568 -0.741; N 1.657 1.031 0.934; C -1.664 -1.371 -1.222; C -3.108 -4.188 -0.750; C -0.447 -2.257 -3.963; C -2.792 1.331 -2.388; C -2.388 -0.691 1.712; C -3.328 -3.108 -1.811; C -1.070 -3.090 -2.846; C -3.523 0.135 -1.774; C -2.529 0.196 0.478; C 0.979 3.007 -1.150; C 0.314 3.574 1.773; C 3.230 3.574 0.843; C 2.406 1.108 3.834; C 1.929 -1.531 2.368; C 4.406 0.138 1.730; H -2.346 -4.917 -1.066; H -4.043 -4.736 -0.555; H -2.772 -3.732 0.195; H 0.315 -2.844 -4.499; H -1.213 -1.939 -4.687; H 0.040 -1.363 -3.548; H -2.559 2.100 -1.634; H -3.413 1.803 -3.165; H -1.848 1.009 -2.855; H -3.313 -1.266 1.875; H -2.194 -0.078 2.605; H -1.560 -1.405 1.598; H -3.690 -3.558 -2.751; H -4.102 -2.411 -1.465; H -0.285 -3.430 -2.148; H -1.553 -3.981 -3.276; H -4.473 0.459 -1.315; H -3.771 -0.584 -2.567; H -3.403 0.857 0.598; H -1.649 0.881 0.402; H 1.683 2.558 -1.870; H 0.903 4.082 -1.380; H -0.016 2.567 -1.335; H -0.688 3.128 1.658; H 0.228 4.653 1.559; H 0.606 3.463 2.830; H 3.618 3.472 1.869; H 3.148 4.652 0.629; H 3.980 3.150 0.156; H 2.780 2.143 3.796; H 2.978 0.579 4.614; H 1.352 1.144 4.155; H 2.525 -2.078 3.117; H 1.985 -2.106 1.428; H 0.881 -1.543 2.711; H 4.850 1.141 1.631; H 4.549 -0.386 0.771; H 4.974 -0.407 2.501"}}}, "run_times": ["r²SCAN single point on a molecule, to choose its spin, in VASP (120 atoms): 160 s on 32 vCPUs (Intel Xeon).", "rev-vdW-DF2 relaxation of a crystal and its cell in VASP (240 atoms): 1,672 s on 32 vCPUs (AMD EPYC).", "single points on a crystal, up to r²SCAN+rVV10, in VASP (240 atoms): 1,697 s on 32 vCPUs (AMD EPYC).", "single points on a crystal, up to PBE0, in VASP (240 atoms): 12,364 s on 32 vCPUs (AMD EPYC).", "rev-vdW-DF2 single point on a molecule in its crystal's shape, in VASP (120 atoms): 367 s on 32 vCPUs (AMD EPYC).", "a search of a molecule's shapes, with the learned potential OrbMol-v2, 4 runs (60 to 120 atoms): 162 to 858 s each on 8 vCPUs (AMD EPYC, Intel Xeon).", "rev-vdW-DF2 relaxation of a molecule in VASP, 2 runs (120 atoms): 1,611 to 4,233 s each on 32 vCPUs (AMD EPYC).", "single points on a molecule, up to r²SCAN+rVV10, in VASP (120 atoms): 2,029 s on 32 vCPUs (AMD EPYC).", "single points on a molecule, up to PBE0, in VASP (120 atoms): 1,924 s on 32 vCPUs (AMD EPYC).", "r²SCAN single point on a molecule, to choose its spin, in VASP (60 atoms): 85 s on 16 vCPUs (AMD EPYC).", "rev-vdW-DF2 relaxation of a molecule in VASP, 2 runs (60 atoms): 1,375 to 3,757 s each on 16 vCPUs (Intel Xeon).", "single points on a molecule, up to r²SCAN+rVV10, in VASP (60 atoms): 863 s on 16 vCPUs (AMD EPYC).", "single points on a molecule, up to PBE0, in VASP (60 atoms): 569 s on 16 vCPUs (AMD EPYC)."]}